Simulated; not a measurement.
{"formula": "Ba2IrTaO6", "space_group": "Fm-3m", "property": "relaxed structure and formation energy", "method": {"name": "r²SCAN", "program": "dft", "known_error": "On oxides and halides in our tests, it missed measured formation enthalpies by 0.07 eV per atom and volumes by 1% on average. Its competing phases and elements may have used one too. Put on one zero, their energies agreed within 0.13 meV per atom in nine of ten, but about one magnetic run in fifty ended in another state."}, "notes": ["A learned potential took the relaxation's first steps, and DFT finished it. No distortion of lower symmetry was looked for, except any that an order of spins or orbitals brings, so the crystal may be unstable against one.", "The values with spin–orbit coupling rest on a further run, with no atom moved. All the others leave it out.", "The hull is built from a list of measured and predicted phases of these elements, in the same method. Most of those were relaxed by a learned potential and then loosely by DFT, which in a few left the potential's cell as it was.", "In our tests the cohesive energies of 22 transition metals missed by 0.4 eV per atom on average, and a compound carries its elements' errors in proportion.", "The formation energy is relative to bcc Ba, fcc Ir, bcc Ta and O₂ molecules.", "Our list of phases has no other structure of this formula, so none was compared.", "In our tests on compounds of Rh, Ir, Pd, Pt or Au with oxygen or a halogen, the gap in r²SCAN was typically 30 to 50% narrower than HSE06's, which may itself be too wide.", "With spin–orbit coupling a gap in r²SCAN is usually too narrow, so it needn't be nearer the real one than the gap without."], "structure": {"cell": {"a": 8.116}, "sites": [["Ba", "8c", 0.25, 0.25, 0.25], ["Ir", "4a", 0, 0, 0], ["Ta", "4b", 0.5, 0.5, 0.5], ["O", "24e", 0.255, 0, 0]], "relaxed_in": "r²SCAN", "before_relaxation": {"source": "a calculated one from the Alexandria database", "space_group": "Fm-3m", "cell": {"a": 8.197}, "sites": [["Ba", "8c", 0.25, 0.25, 0.25], ["Ir", "4a", 0, 0, 0], ["Ta", "4b", 0.5, 0.5, 0.5], ["O", "24e", 0.2549, 0, 0]]}}, "values": {"formation_energy_eV_per_atom": -2.675, "energy_above_hull_meV_per_atom": 16, "cohesive_energy_eV_per_atom": 6.29, "band_gap_eV": 1.92, "gap_is_direct": true, "least_direct_gap_eV": 1.92, "density_g_per_cm3": 9.24, "volume_Å3_per_atom": 13.37, "magnetic_order": "none", "formation_energy_with_spin_orbit_eV_per_atom": -2.682, "band_gap_with_spin_orbit_eV": 1.8, "least_direct_gap_with_spin_orbit_eV": 1.83, "dimensions_of_bonding": 3, "is_polar": false, "nearest_neighbours_Å": {"Ta–O": 1.99, "Ir–O": 2.07, "Ba–O": 2.87}, "neighbours": {"Ba": "12 O at 2.87 Å [BaO₁₂ cuboctahedron]", "Ir": "6 O at 2.07 Å [IrO₆ octahedron]", "Ta": "6 O at 1.99 Å [TaO₆ octahedron]", "O": "1 Ta at 1.99 Å, 1 Ir at 2.07 Å (Ta–O–Ir 180°) and 4 Ba at 2.87 Å"}, "shortest_distances_of_other_pairs_Å": {"Ba–Ir": 3.51, "Ba–Ta": 3.51}, "lowest_mixture_of_other_formulas": [{"formula": "Ba4Ir3TaO12", "space_group": "R-3m", "share_of_atoms": 0.545, "formation_energy_eV_per_atom": -2.28, "structure_is_by_analogy": true}, {"formula": "Ba5Ta4O15", "space_group": "P-3m1", "share_of_atoms": 0.436, "formation_energy_eV_per_atom": -3.315, "structure_is_from": "the Materials Project"}, {"formula": "Ir", "share_of_atoms": 0.018}], "energy_above_that_mixture_meV_per_atom": 16}, "notes_on_the_results": {"notes": ["Through its 12 O, Ba shares faces with 6 Ba, 4 Ir and 4 Ta, and corners with 12 Ba. Through its 6 O, Ir shares faces with 8 Ba, and corners with 6 Ta. Through its 6 O, Ta shares faces with 8 Ba, and corners with 6 Ir.", "No moments survive from a start with parallel spins.", "The band gap is direct, at X. The conduction bands are as low at Γ, to within 0.01 eV."]}, "run_times": {"relaxation_and_ground_state": ["The learned potential PET-MAD, first guess at the structure, which DFT may not use (10 atoms): 9 s on 4 vCPUs (Intel Xeon).", "r²SCAN single point, 3 runs (10 atoms): from 6 s (4×4×4 k-mesh) to 9 s (7×7×7 k-mesh) on 4 vCPUs (AMD EPYC), summing to 23 s.", "r²SCAN relaxation (10 atoms, 4×4×4 k-mesh, 5 steps): 7 s on 4 vCPUs (AMD EPYC).", "r²SCAN single point with band energies, 2 runs (10 atoms, 4×4×4 k-mesh): 7 s (bands at 12 k-points) and 14 s (bands at 33 k-points) on 4 vCPUs (AMD EPYC).", "r²SCAN+SOC single point with band energies (10 atoms, 4×4×4 k-mesh, bands at 9 k-points): 10 s on 4 vCPUs (AMD EPYC).", "r²SCAN+SOC single point with band energies (10 atoms, 4×4×4 k-mesh, with a search for the band edges over many further k-points): 6 s on 16 vCPUs (AMD EPYC).", "Together these used 6.3 vCPU-minutes."]}}